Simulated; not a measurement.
{"formula": "CoNi", "space_group": "C2/m", "property": "Bader charges", "method": {"name": "r²SCAN, with Bader's analysis of the density", "program": "our DFT code", "known_error": "In our tests on over 100 crystals, our DFT code's and VASP's mean charges of an element differed by 0.01 e in the median, and by about 0.3 e at most, in perchlorates, where our DFT code's match a calculation with all the electrons."}, "notes": ["A Bader charge is not an oxidation state: in a salt it's usually smaller, and in an alloy it also counts how the atoms share the space.", "Our own script averages the atoms' charges, and gives any maximum of the density on a bond between two like atoms of a non-metal or metalloid to those atoms.", "Electrons between the atoms, as in an electride, count as an atom's unless the density has a maximum there.", "The remaining notes are on the crystal's structure and ground state.", "r²SCAN puts the magnetic metals Cr, Fe and Co too low in energy beside many of their compounds, so one that has been made can seem unstable, most of all where that element is among its competing phases.", "r²SCAN can give a metal moments that are too large, or that the real one lacks, and can choose the wrong order."], "structure": {"cell": {"a": 9.107, "b": 2.441, "c": 4.335, "beta": 118.25}, "sites": [["Co", "4i", 0.1239, 0, 0.2855], ["Ni", "4i", 0.3758, 0, 0.2137]], "relaxed_in": "r²SCAN", "starting_structure": "a calculated one from the Alexandria database"}, "values": {"mean_charges_e": {"Co": 0.12, "Ni": -0.12}, "mean_basin_volumes_Å3": {"Co": 10.5, "Ni": 10.7}}, "ground_state": {"method": "r²SCAN", "program": "our DFT code", "energy_above_hull_meV_per_atom": 34, "magnetic_order": "ferromagnetic"}, "notes_on_the_results": {"notes": ["The remaining notes are on the crystal's structure and ground state.", "The crystal lies 34 meV per atom above another structure of this formula, one from our own calculations in space group Pmma."]}, "run_times": {"this_property": ["Our DFT code, r²SCAN single point with Bader charges (4 atoms, 5,184 k-points, spin-polarised): 99 s on 16 vCPUs (AMD EPYC)."]}}